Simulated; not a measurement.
{"formula": "LuCuB5O10", "space_group": "Ibam", "property": "band gap and magnetic moments under pressure", "method": {"name": "r²SCAN, from cells of slightly less and more volume with the shape and atoms relaxed, at 0 K", "program": "dft", "known_error": "In our tests of r²SCAN on nine mostly stiff crystals without moments, the gap's dE/d ln V was on average 1.0 eV from the measured one and its dE/dP 7 meV per GPa, though a soft crystal's error per GPa can be many times that, and those tests say nothing of a magnet's slopes."}, "notes": ["The remaining notes are on the crystal's structure and ground state.", "r²SCAN can choose the wrong magnetic order, or give one to a crystal that really has none."], "caution": "The crystal's structure or ground state is in some doubt; see the notes after the results.", "values": {"gap_slope_with_pressure_meV_per_GPa": -9.5, "gap_slope_with_log_volume_eV": 1.03, "least_direct_gap_slope_with_log_volume_eV": 1.05, "log_moment_slope_with_log_volume": 0.06, "hydrostatic_bulk_modulus_GPa": 108}, "structure": {"cell": {"a": 6.175, "b": 8.477, "c": 12.595}, "sites": [["Lu", "4a", 0, 0, 0.25], ["Cu", "4c", 0, 0, 0], ["B", "4b", 0.5, 0, 0.25], ["B", "16k", 0.1175, 0.3078, 0.0993], ["O", "8j", 0.1486, 0.3747, 0], ["O", "16k", 0.064, 0.1553, 0.112], ["O", "16k", 0.151, 0.4052, 0.1863]], "relaxed_in": "r²SCAN", "starting_structure": "a measured one from the Crystallography Open Database"}, "ground_state": {"method": "r²SCAN", "program": "dft", "energy_above_hull_meV_per_atom": 21, "band_gap_eV": 1.76, "magnetic_order": "ferromagnetic", "kind_of_order_is_decided_in_this_method": false}, "notes_on_the_results": {"notes": ["With 2% less and more volume (steps of 0.02 in ln V), and the shape and atoms relaxed, in the same magnetic order, the pressure changes by +2.31 and −2.03 GPa, which is a bulk modulus of 108 GPa. Each 1% of volume changes a by 0.79%, b by 0.12% and c by 0.10%.", "The r²SCAN gap changes by −18 meV when squeezed and by +23 meV when stretched, so dE/d ln V is 1.03 eV and dE/dP is −9.5 meV per GPa.", "The least direct gap changes by −19 meV when squeezed and by +23 meV when stretched, so its dE/d ln V is 1.05 eV and its dE/dP is −9.7 meV per GPa.", "The integral of the spin density's size, which is 0.07 μB per atom, changes by −0.12% when squeezed and by +0.13% when stretched, so d ln m/d ln V is 0.06. The net moment doesn't change.", "The remaining notes are on the crystal's structure and ground state.", "The crystal's relaxation began in space group Iba2 with 34 atoms in the primitive cell, and ended within 0.03 Å of the higher symmetry of space group Ibam.", "The magnetic order is undecided, since the lowest states are too close to rank with confidence.", "The gap depends on the order: in r²SCAN and on the same k-points, another state, with opposed spins and no net moment, has a gap that is 0.12 eV wider.", "Without a U, the gap in r²SCAN of a compound with moments on an open d shell can be several times too narrow."]}, "run_times": {"this_property": ["r²SCAN relaxation in a fixed cell, 6 runs (34 atoms, 135 k-points, spin-polarised): from 26 s (1 step) to 65 s (5 steps) on 16 vCPUs (AMD EPYC), summing to 4.6 min.", "r²SCAN single point with band energies, 3 runs (34 atoms, 135 k-points, bands at 39 k-points, spin-polarised): 20 to 33 s each on 16 vCPUs (AMD EPYC), summing to 85 s.", "Together these used 96 vCPU-minutes."]}}